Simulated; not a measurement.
{"formula": "Zr2NiRuSb2", "space_group": "I-42d", "property": "band gap under pressure", "method": {"name": "r²SCAN, from cells of slightly less and more volume with the shape and atoms relaxed, at 0 K", "program": "dft", "known_error": "In our tests of r²SCAN on nine mostly stiff crystals without moments, the gap's dE/d ln V was on average 1.0 eV from the measured one and its dE/dP 7 meV per GPa, though a soft crystal's error per GPa can be many times that."}, "notes": ["The slopes leave out spin–orbit coupling, which can change them."], "caution": "Some of these results are doubtful; see the notes after them.", "values": {"gap_slope_with_pressure_meV_per_GPa": -1.8, "gap_slope_with_log_volume_eV": 0.25, "least_direct_gap_slope_with_log_volume_eV": 0.19, "hydrostatic_bulk_modulus_GPa": 142}, "structure": {"cell": {"a": 6.215, "c": 12.415}, "sites": [["Zr", "8d", 0.2473, 0.25, 0.125], ["Ni", "4a", 0, 0, 0], ["Ru", "4b", 0, 0, 0.5], ["Sb", "8d", 0.7535, 0.25, 0.125]], "relaxed_in": "r²SCAN", "starting_structure": "a calculated one from the Open Quantum Materials Database"}, "ground_state": {"method": "r²SCAN", "program": "dft", "energy_above_hull_meV_per_atom": 0, "band_gap_eV": 0.63, "band_gap_with_spin_orbit_eV": 0.63, "magnetic_order": "none"}, "notes_on_the_results": {"notes": ["With 2% less and more volume (steps of 0.02 in ln V), and the shape and atoms relaxed, the pressure changes by +2.96 and −2.70 GPa, which is a bulk modulus of 142 GPa. Each 1% of volume changes a by 0.33% and c by 0.34%.", "The r²SCAN gap changes by −6 meV when squeezed and by +4 meV when stretched, so dE/d ln V is 0.25 eV and dE/dP is −1.8 meV per GPa.", "The least direct gap changes by −4 meV when squeezed and by +3 meV when stretched, so its dE/d ln V is 0.19 eV and its dE/dP is −1.3 meV per GPa.", "A slope of under 1 eV in the volume is within the method's error, so even its sign is unsure.", "The remaining notes are on the crystal's structure and ground state.", "Without spin–orbit coupling, a narrow gap in r²SCAN of a compound of Sb, Te, Hg or Tl can be too wide as well as too narrow."]}, "run_times": {"this_property": ["r²SCAN relaxation in a fixed cell, 5 runs (12 atoms, 144 k-points): from 8 s (1 step) to 17 s (4 steps) on 16 vCPUs (AMD EPYC), summing to 59 s.", "r²SCAN single point with band energies, 3 runs (12 atoms, 5×5×5 k-mesh, bands at 32 k-points): 25 to 34 s each on 4 vCPUs (AMD EPYC), summing to 92 s.", "Together these used 22 vCPU-minutes."]}}